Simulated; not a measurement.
{"formula": "BaPd(SeO3)2", "space_group": "C2/c", "property": "Seebeck coefficient against doping and temperature", "of": {"carriers": "electrons"}, "method": {"name": "Boltzmann equation at a constant relaxation time, on r²SCAN's bands with spin–orbit coupling", "program": "The DFT code and BoltzTraP2 26.3.1", "known_error": "In our only tests with gaps over 1 eV in r²SCAN, on three oxides and TiCoSb, whose gaps reach 2.2 eV, it fell short of all 14 measured coefficients, typically by a third. Our checks add no k-points between the lines that a note describes, so a value can occasionally be off by several times what they show, above all where many bands cross near an edge, as in a supercell."}, "notes": ["Each mass is that of one parabolic band with as many electrons and the same conductivity or Seebeck coefficient.", "While one sign of carrier conducts, the coefficient depends on how the relaxation time changes with energy, and not on its length. The second set of values has scattering in proportion to the density of states, which in doped crystals missed measurements by more, nearly always falling short, and sometimes had the wrong sign.", "Doping only moves the Fermi level in the static crystal's bands, which is crude at 10²¹ per cm³. Phonon drag and polarons are left out, and whether the crystal can be so doped or so heated isn't calculated.", "The remaining notes are on the crystal's structure and ground state.", "In our tests on compounds of Rh, Ir, Pd, Pt or Au with oxygen or a halogen, the gap in r²SCAN was typically 30 to 50% narrower than HSE06's, which may itself be too wide."], "caution": "Some of these results are doubtful; see the notes after them.", "structure": {"cell": {"a": 8.332, "b": 5.212, "c": 15.933, "beta": 91.34}, "sites": [["Ba", "4e", 0, 0.034, 0.25], ["Pd", "4a", 0, 0, 0], ["Se", "8f", 0.1371, 0.4904, 0.0913], ["O", "8f", 0.0424, 0.217, 0.6023], ["O", "8f", 0.032, 0.2948, 0.4191], ["O", "8f", 0.1874, 0.4412, 0.1925]], "relaxed_in": "r²SCAN", "starting_structure": "a calculated one from the Materials Project"}, "values": {"net_doping_per_cm3": [1e+18, 1e+19, 1e+20, 1e+21], "seebeck_coefficient_microvolt_per_K": {"300 K": [-744, -545, -347, -146], "600 K": [-781, -583, -384, -180], "900 K": [-797, -598, -400, -196]}, "seebeck_coefficient_with_scattering_by_density_of_states_microvolt_per_K": {"300 K": [-767, -569, -371, -177], "600 K": [-814, -615, -416, -212], "900 K": [-824, -626, -427, -221]}, "seebeck_coefficient_by_axis_microvolt_per_K": {"best conducting": {"300 K": [-745, -547, -348, -147], "600 K": [-782, -584, -385, -181], "900 K": [-798, -599, -400, -196]}, "second": {"300 K": [-688, -489, -289, -77], "600 K": [-716, -517, -318, -108], "900 K": [-729, -533, -334, -126]}, "third": {"300 K": [-666, -468, -270, -74], "600 K": [-712, -514, -314, -110], "900 K": [-736, -542, -343, -142]}}, "conductivity_over_relaxation_time_1e18_per_ohm_m_s": {"300 K": [0.0079, 0.079, 0.79, 7.8], "600 K": [0.0075, 0.075, 0.75, 7.4], "900 K": [0.0072, 0.072, 0.71, 7.0]}, "conductivity_over_relaxation_time_by_axis_1e18_per_ohm_m_s": {"best conducting": {"300 K": [0.023, 0.23, 2.3, 23], "600 K": [0.022, 0.22, 2.2, 22], "900 K": [0.021, 0.21, 2.1, 21]}, "second": {"300 K": [0.00052, 0.0052, 0.051, 0.37], "600 K": [0.0003, 0.003, 0.03, 0.23], "900 K": [0.00021, 0.0021, 0.021, 0.17]}, "third": {"300 K": [9.9e-05, 0.00098, 0.0093, 0.059], "600 K": [5.2e-05, 0.00052, 0.005, 0.038], "900 K": [3.6e-05, 0.00036, 0.0036, 0.029]}}, "undoped_seebeck_coefficient_microvolt_per_K": {"900 K": null}, "undoped_seebeck_coefficient_with_scattering_by_density_of_states_microvolt_per_K": {"900 K": 300}, "undoped_seebeck_coefficient_by_axis_microvolt_per_K": {"best conducting": {"900 K": -686}, "second": {"900 K": 1164}, "third": {"900 K": null}}, "undoped_conductivity_over_relaxation_time_1e18_per_ohm_m_s": {"900 K": 6.3e-05}, "undoped_conductivity_over_relaxation_time_by_axis_1e18_per_ohm_m_s": {"best conducting": {"900 K": 0.00012}, "second": {"900 K": 5.1e-05}, "third": {"900 K": null}}, "undoped_carriers_of_each_sign_per_cm3": {"900 K": 4400000000000000.0}, "fermi_level_above_the_conduction_band_bottom_eV": {"300 K": [-0.17, -0.11, -0.05, 0.02], "600 K": [-0.38, -0.26, -0.14, 0.0], "900 K": [-0.59, -0.41, -0.23, -0.03]}, "conductivity_mass_in_electron_masses": {"300 K": [3.5, 3.5, 3.6, 3.6], "600 K": [3.7, 3.7, 3.7, 3.8], "900 K": [3.9, 3.9, 3.9, 4.0]}, "seebeck_mass_in_electron_masses": {"300 K": [7.0, 6.9, 6.8, 5.8], "600 K": [4.6, 4.6, 4.6, 4.0], "900 K": [3.5, 3.5, 3.5, 3.1]}, "highest_power_factor_over_relaxation_time_1e10_W_per_m_K2_s": {"300 K": 17, "600 K": 24, "900 K": 27}, "doping_at_that_power_factor_per_cm3": {"300 K": 7e+20, "600 K": 9e+20, "900 K": 1e+21}, "seebeck_coefficient_at_that_power_factor_microvolt_per_K": {"300 K": -180, "600 K": -187, "900 K": -196}, "gap_of_these_bands_eV": 1.93}, "ground_state": {"method": "r²SCAN", "program": "dft", "energy_above_hull_meV_per_atom": 0, "magnetic_order": "none"}, "notes_on_the_results": {"notes": ["The bands have a gap of 1.93 eV, against a gap of 1.94 eV without spin–orbit coupling.", "The sums count the calculated bands' states within 1.2 eV of the band edges, with BoltzTraP2's limit on the Fermi function's argument (fd._FD_XMAX) set to 60. For the second set, our script finds the mean squared velocity at each energy in bins of 0.005 meV, on up to eight randomly shifted k-meshes.", "BoltzTraP2 interpolated the bands from 723 k-points that symmetry leaves distinct, and misses further points near the edges by about 1 meV. The crystal's lattice planes lie up to 15.9 Å apart, so each k-point near a band edge was put on a line of 16 across the zone, at right angles to those planes. As a check, the sums were repeated with lines of half as many, and with a Fourier series that is smoother from one line to the next, each time with other random shifts. That changes the given tables of Seebeck coefficients and conductivities by 3% or less, with a coefficient's size taken as at least 86 μV/K and at most 500. Any that it changes by over 5%, or doesn't give, is null, as is an axis's coefficient wherever its conductivity is. So is any mass or power factor that rests on one, or itself changes by over 10%, or whose best doping isn't settled.", "The undoped values hang on the gap, and the coefficient above all on the assumption that electrons and holes have the same relaxation time. At 900 K they hold only for a perfect crystal, since a real one's defects can outnumber so few carriers. At 300 and 600 K so few carriers cross the gap that they aren't given.", "The values without an axis are for grains of all orientations side by side. In so low a symmetry the axes are the conductivity's principal ones, which are found anew at each doping and temperature. It can conduct under 5% as well along the second and along the third as it does at best, so the coefficient there is of little use.", "The highest power factor is sought among the dopings of 10¹⁷ to 10²¹ per cm³ that give the coefficient the carriers' own sign, and leave the Fermi level within 0.5 eV of the gap. At 900 K it is still rising at one of those limits."]}, "run_times": {"this_property": ["r²SCAN+SOC single point with band energies, 2 runs (20 atoms, 24 k-points): 28 s (bands at 39 k-points) and 71 s (bands at 155 k-points) on 16 vCPUs (AMD EPYC).", "r²SCAN+SOC single point with band energies, 3 runs (20 atoms, 24 k-points): from 78 s (bands at 192 k-points) to 84 s (bands at 191 k-points) on 16 vCPUs (Intel Xeon), summing to 4.1 min.", "BoltzTraP2, band interpolation and Boltzmann transport, 3 runs (20 atoms, 10 bands): from 12 s (367 irreducible k-points) to 34 s (723 irreducible k-points) on 4 vCPUs (AMD EPYC), summing to 74 s.", "Together these used 97 vCPU-minutes."]}}